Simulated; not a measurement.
{"property": "migration barrier, by several methods", "host": "In2O3", "host_structure": "bixbyite", "defect": "interstitial Mn", "charge": 3, "unpaired_electrons": 4, "definition": "The highest point of the lowest path that was found on which the guest can travel without end in at least one direction, counted from the defect's lowest form (a form is a relaxed local minimum), at a fixed charge and spin. As for diffusion in equilibrium, the path needn't pass through that form, though a guest that starts there has to get out of it first. The guest may take a host atom's site while that atom stays beside it (within 3.3 Å for the lowest form, unless the path has a lower one, and about 4.7 Å on the way, or 0.3 Å more in the larger cell). It leaves out the energy to form the defect, and any trapping at others. That path is r²SCAN's, for travel in all three dimensions. A rough first look in r²SCAN tried the charges +3, +2, +1 and 0, and set aside +1 and 0, for which it had no lowest form that held its carriers. This one was taken as the lowest of the rest over part of the gap. It needn't be the stable one at a given Fermi level.", "in_every_method": "The structures are r²SCAN's, in fixed supercells on the host's r²SCAN lattice, and the other methods' values are at those. A method shares the doubts of those that it builds on. There is no zero-point, thermal or spin–orbit term, and the two functionals have no added dispersion term. The number of unpaired electrons is held. A charged cell has a uniform background, and no correction, which would nearly cancel in a barrier.", "check_against_measurements": "The only measured barriers of interstitials in oxides were of H, Li and He in TiO₂, SnO₂ and In₂O₃. The methods agreed far better with each other than with those. The search can miss a lower form or path, which no later method would mend, and a measured barrier can include trapping or be along a harder direction.", "methods": [{"method": "r²SCAN", "program": "dft", "how": "Plane-wave PAW DFT, on the host's r²SCAN lattice, with the supercell fixed and all atoms free. Forms were relaxed from many starts and joined by climbing-image elastic bands, in r²SCAN at 420 eV, in 80 sites with one mean-value k-point. The search then went on from its low forms and hops in 320 sites with one mean-value k-point. In all it took 240 relaxations and 161 bands in r²SCAN. r²SCAN's barrier is from single points on the deciding structures, at 520 eV with 2×2×2 k-points. Those runs were made earlier, and aren't among the times below.", "known_error": "It missed 5 measured barriers in oxides by 0.42 eV on average (at worst 1.16 too low).", "doubts": ["Some of these results are doubtful; see the notes after them."], "barrier_eV": 0.82, "notes_on_the_results": {"doubts": ["r²SCAN's barrier changed by +0.40 eV from the smaller supercell to the larger, so it may not be converged in the cell's size."]}}, {"method": "HSE06", "program": "dft", "how": "r²SCAN's value, plus the change from r²SCAN to HSE06 in self-consistent single points, in 80 sites at 520 eV with one mean-value k-point.", "known_error": "It missed 5 measured barriers in oxides by 0.44 eV on average (at worst 1.17 too low).", "doubts": ["Some of these results are doubtful; see the notes after them."], "barrier_eV": 0.74, "notes_on_the_results": {"doubts": ["r²SCAN's value in the smaller cell, where this and the later corrections are taken, differs from the larger cell's by 0.40 eV."]}}, {"method": "RPA+ on r²SCAN's orbitals", "program": "dft", "how": "r²SCAN's value, plus the change from r²SCAN to exact exchange with random-phase correlation and a local short-range correction, evaluated once on r²SCAN's orbitals. That is for the whole cell of 80 sites at 500 eV, without the cores' correlation, at the one k-point (½, ½, 0).", "known_error": "It missed 5 measured barriers in oxides by 0.47 eV on average (at worst 1.16 too low). Another k-point moved its change by up to 0.24 eV in a test with a small gap, and by 0.03 or less in four others.", "barrier_eV": 0.82, "each_run_with_its_scf": ["34.4 minutes on 32 vCPUs, with 28 GiB", "27.6 minutes on 32 vCPUs, with 28 GiB"]}, {"method": "RPA+ on HSE06's orbitals", "program": "dft", "how": "HSE06's value, plus the change from HSE06 to exact exchange with random-phase correlation and a local short-range correction, evaluated once on HSE06's orbitals. That is for the whole cell of 80 sites at 500 eV, without the cores' correlation, at the one k-point (½, ½, 0).", "known_error": "It missed 5 measured barriers in oxides by 0.47 eV on average (at worst 1.16 too low). Other k-points moved its change by up to 0.05 eV in five hops in Si and Ge.", "barrier_eV": 0.82, "each_run_with_its_scf": ["33.5 minutes on 32 vCPUs, with 38 GiB", "34.1 minutes on 32 vCPUs, with 38 GiB"]}, {"method": "CCSD(T) embedded in RPA+", "program": "dft", "how": "The value in RPA+ on HSE06's orbitals, plus the change when coupled cluster with singles, doubles and perturbative triples replaces it for 60 electrons on and around 1 Mn and 6 O, in the same cell and at the same k-point. It keeps about 8 to 11 virtual natural orbitals for each occupied one, with an MP2 correction for more. The rest of the crystal stays in RPA+.", "known_error": "It missed 5 measured barriers in oxides by 0.46 eV on average (at worst 1.13 too low). A larger region or more virtual orbitals moved it by up to 0.03 eV in five simple closed-shell hops.", "barrier_eV": 0.77, "each_run_with_its_scf_and_rpa": ["93.0 minutes on 60 vCPUs, with 85 GiB", "101.1 minutes on 60 vCPUs, with 86 GiB"]}], "warnings_in_those_runs": {"correlation_precision": "With these settings, the correlated method runs partly below double precision."}, "structures": {"about": "r²SCAN's places in the smaller cell, in Å, of the atoms near the change, at the minimum and then at the saddle, where like atoms are paired by nearness. The saddle needn't lie beside the minimum, so the arrows needn't show a single hop, and an atom's periodic image may be nearer to the guest than the place that is shown. A star marks CCSD(T)'s region.", "unit_cell_ang": [[10.157, 0.0, 0.0], [0.0, 10.157, 0.0], [0.0, 0.0, 10.157]], "supercell_ang": [[0.0, 10.157, 0.0], [10.157, 0.0, 0.0], [0.0, 0.0, -10.157]], "atoms": ["Mn* 0.00 0.00 0.00 → -1.10 1.29 1.22", "O* 0.14 1.99 0.19 → 0.14 2.29 0.35", "O* 0.15 0.01 1.94 → 0.14 0.28 2.09", "O* 0.13 -1.96 -0.09 → 0.25 -2.26 -0.11", "O* -0.15 0.07 -2.06 → -0.19 0.05 -2.50", "O* -2.12 0.07 -0.13 → -2.06 0.07 -0.17", "O* -2.12 2.47 2.63 → -2.06 2.51 2.62", "O -2.63 -0.25 2.67 → -2.49 -0.13 2.47", "O -2.59 2.89 -0.14 → -2.49 2.70 -0.03", "O 2.45 -0.28 -0.13 → 2.49 -0.29 -0.13", "In -3.38 1.29 1.23 → -3.68 1.29 1.22", "In -1.50 -1.57 1.55 → -1.24 -1.48 1.25", "In -1.36 1.76 -1.47 → -1.24 1.57 -1.54", "In 1.90 1.37 1.32 → 1.90 1.29 1.22", "In 1.55 -1.38 -1.76 → 1.37 -1.28 -1.66", "In -1.20 3.83 1.22 → -1.24 4.06 1.20", "In -1.23 0.98 3.84 → -1.24 1.01 3.99"]}, "run_times": ["r²SCAN single point, in the DFT code, 2 runs (81 atoms): 14 to 17 s each on 16 vCPUs (AMD EPYC).", "HSE06 single point, in the DFT code, 2 runs (81 atoms): 103 to 107 s each on 16 vCPUs (AMD EPYC).", "RPA+ single point on r²SCAN's orbitals, in the DFT code, 2 runs (81 atoms): 1,660 to 2,065 s each on 32 vCPUs (AMD EPYC).", "RPA+ single point on HSE06's orbitals, in the DFT code, 2 runs (81 atoms): 2,010 to 2,050 s each on 32 vCPUs (AMD EPYC).", "CCSD(T) within RPA+ single point on HSE06's orbitals, in the DFT code, 2 runs (81 atoms): 5,583 to 6,067 s each on 60 vCPUs (Intel Xeon)."]}